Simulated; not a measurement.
{"formula": "BiCu6Se6", "space_group": "Pnma", "property": "relaxed structure and formation energy", "method": {"name": "r²SCAN", "program": "our DFT code", "known_error": "On compounds other than oxides and halides in our tests, it missed measured formation enthalpies by 0.06 eV per atom and volumes by 1.6% on average. Its competing phases and elements may have used any of our builds. Put on one zero, their energies agreed within 0.13 meV per atom in nine of ten, but about one magnetic run in fifty ended in another state."}, "notes": ["The values with spin–orbit coupling rest on a further run, with no atom moved. All the others leave it out. In our tests on six compounds, our DFT code and VASP differed by 0.01 eV per atom on average in the coupling's effect on the formation energy.", "The hull is built from a list of measured and predicted phases of these elements, in the same method. Most of those were relaxed by a learned potential and then loosely by DFT, which in a few left the potential's cell as it was.", "In our tests the cohesive energies of 22 transition metals missed by 0.4 eV per atom on average, and a compound carries its elements' errors in proportion.", "Without spin–orbit coupling, which lowers free atoms of Tl, Pb, Bi and Po, the cohesive energy is too high.", "The states at the Fermi level are averaged over about 0.1 eV.", "A label such as Cu1 counts that element's sites, in the structure's order.", "The formation energy is relative to rhombohedral Bi, fcc Cu and trigonal Se.", "Our list of phases has no other structure of this formula, so none was compared."], "caution": "Some of these results are doubtful; see the notes after them.", "structure": {"cell": {"a": 9.626, "b": 3.984, "c": 27.059}, "sites": [["Bi", "4c", 0.1021, 0.25, 0.1402], ["Cu", "4c", 0.0294, 0.25, 0.6151], ["Cu", "4c", 0.0728, 0.25, 0.523], ["Cu", "4c", 0.0826, 0.25, -0.0065], ["Cu", "4c", 0.1614, 0.25, 0.7606], ["Cu", "4c", 0.1738, 0.25, 0.287], ["Cu", "4c", 0.278, 0.25, 0.4454], ["Se", "4c", 0.0243, 0.25, 0.435], ["Se", "4c", 0.1388, 0.25, 0.8999], ["Se", "4c", 0.2146, 0.25, 0.6729], ["Se", "4c", 0.3211, 0.25, 0.8329], ["Se", "4c", 0.3324, 0.25, 0.5341], ["Se", "4c", 0.4808, 0.25, 0.2684]], "relaxed_in": "r²SCAN", "before_relaxation": {"source": "a measured one from the Crystallography Open Database", "space_group": "Pnma", "cell": {"a": 9.556, "b": 4.034, "c": 27.056}, "sites": [["Bi", "4c", 0.1066, 0.25, 0.1143], ["Cu", "4c", 0.0274, 0.25, 0.6157], ["Cu", "4c", 0.0747, 0.25, 0.5226], ["Cu", "4c", 0.077, 0.25, 0.0019], ["Cu", "4c", 0.1464, 0.25, 0.76], ["Cu", "4c", 0.1908, 0.25, 0.2878], ["Cu", "4c", 0.2812, 0.25, 0.4455], ["Se", "4c", 0.0234, 0.25, 0.435], ["Se", "4c", 0.1354, 0.25, 0.8973], ["Se", "4c", 0.2132, 0.25, 0.6735], ["Se", "4c", 0.3135, 0.25, 0.834], ["Se", "4c", 0.3331, 0.25, 0.5359], ["Se", "4c", 0.4904, 0.25, 0.2674]]}}, "values": {"formation_energy_eV_per_atom": -0.212, "energy_above_hull_meV_per_atom": 28, "cohesive_energy_eV_per_atom": 3.35, "band_gap_eV": 0.0, "states_at_fermi_level_per_eV_per_atom": 0.29, "unenhanced_sommerfeld_coefficient_mJ_per_K2_per_mol_of_atoms": 0.68, "density_g_per_cm3": 6.81, "volume_Å3_per_atom": 19.96, "magnetic_order": "none", "formation_energy_with_spin_orbit_eV_per_atom": -0.197, "band_gap_with_spin_orbit_eV": 0.0, "states_at_fermi_level_with_spin_orbit_per_eV_per_atom": 0.29, "dimensions_of_bonding": 3, "is_polar": false, "nearest_neighbours_Å": {"Cu–Se": 2.35, "Bi–Se": 2.74}, "neighbours": {"Bi": "7 Se (3 at 2.74 to 2.80 and 4 at 3.24 to 3.55 Å)", "Cu1": "4 Se (1 at 2.37, 1 at 2.45 and 2 at 2.46 Å) and 1 Cu at 2.53 Å [CuSe₄, with angles of 98, 104, 108 and 121°]", "Cu2 and Cu3": "4 Se at 2.42 to 2.59 Å and 4 Cu at 2.53 to 2.88 Å", "Cu4": "4 Se (3 at 2.43 and 1 at 2.49 Å) and 2 Cu at 2.64 Å [CuSe₄ tetrahedron, angles 102 to 130°]", "Cu5": "4 Se (2 at 2.35, 1 at 2.39 and 1 at 3.00 Å) and 2 Cu at 2.64 Å [CuSe₄, with angles of 94, 110, 116 and 131°]", "Cu6": "4 Se (2 at 2.46 and 2 at 2.47 Å) and 3 Cu (2 at 2.73 and 1 at 2.88 Å) [CuSe₄ tetrahedron, angles 105 to 115°]", "Se1": "6 Cu (1 at 2.43, 3 at 2.46 and 2 at 2.48 Å)", "Se2": "3 Cu (2 at 2.47 and 1 at 2.59 Å), 1 Se at 2.52 Å and 2 Bi at 3.24 Å", "Se3": "2 Cu at 2.37 and 2.43 Å (119° apart) and 2 Bi at 2.80 Å", "Se4": "4 Cu (2 at 2.35, 1 at 2.45 and 1 at 2.49 Å) and 1 Se at 2.52 Å", "Se5": "5 Cu (2 at 2.42, 1 at 2.46 and 2 at 2.52 Å) and 2 Bi at 3.55 Å", "Se6": "4 Cu (1 at 2.39, 2 at 2.43 and 1 at 3.00 Å) and 1 Bi at 2.74 Å"}, "shortest_distances_of_other_pairs_Å": {"Bi–Cu": 3.88, "Bi–Bi": 3.98}, "lowest_mixture_of_other_formulas": [{"formula": "Cu3Se2", "space_group": "P-42_1m", "share_of_atoms": 0.577, "formation_energy_eV_per_atom": -0.191, "structure_is_from": "the Materials Project"}, {"formula": "CuSe", "space_group": "P-3m1", "share_of_atoms": 0.231, "formation_energy_eV_per_atom": -0.203, "structure_is_from": "our own calculations"}, {"formula": "Bi2Se3", "space_group": "R-3m", "share_of_atoms": 0.192, "formation_energy_eV_per_atom": -0.431, "structure_is_from": "the Materials Project"}], "energy_above_that_mixture_meV_per_atom": 28}, "measured": ["The calculation began from the structure of COD 9014412 (doi:10.3749/canmin.50.2.281).", "Measured: volume 20.06 Å³/atom (diffraction)."], "notes_on_the_results": {"notes": ["DFT reaches this structure both by itself and after a learned potential has taken the relaxation's first steps. No distortion of lower symmetry was looked for, except any that an order of spins or orbitals brings, so the crystal may be unstable against one.", "The crystal's relaxation moved far from the starting structure.", "Through its 7 Se, Bi shares faces with 2 Bi, edges with 4 Cu, and corners with 16 Cu. Through its 4 Se, each Cu shares edges with 0 to 3 Bi and 1 to 4 Cu, and corners with 2 to 4 Bi and 6 to 12 Cu (Cu–Se–Cu 85 to 163°).", "The relaxed crystal is itself among the listed phases, one from the Materials Project, and the Materials Project or the COD lists a sample in its space group.", "No lower state came from starting with parallel or opposed spins.", "Its Fermi level lies about 0.5 eV below a gap of about 0.3 eV, with 4 holes between them for every 52 atoms."]}, "run_times": {"relaxation_and_ground_state": ["The learned potential PET-MAD, first guess at the structure, which DFT may not use (52 atoms): 20 s on 4 vCPUs (Intel Xeon).", "Our DFT code, r²SCAN single point, 16 runs: from 18 s (52 atoms, 40 k-points, light settings) to 12 min (104 atoms, 20 k-points, spin-polarised, light settings) on 16 vCPUs, summing to 34 min.", "Our DFT code, r²SCAN relaxation, 2 runs (52 atoms): 31 s (21 k-points, 8 steps) and 53 s (36 k-points, 7 steps) on 16 vCPUs (AMD EPYC).", "Our DFT code, r²SCAN single point with band energies (52 atoms, 42 k-points, bands at 75 k-points): 6.7 min on 16 vCPUs (Intel Xeon).", "Our DFT code, r²SCAN single point with density of states (52 atoms, 24 k-points, 192-point k-mesh for the density of states): 39 s on 16 vCPUs (AMD EPYC).", "Our DFT code, r²SCAN+SOC single point with density of states (52 atoms, 24 k-points, 192-point k-mesh for the density of states): 8.9 min on 16 vCPUs (Intel Xeon).", "Together these used 14 vCPU-hours."]}}